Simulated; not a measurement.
{"series": "Wet etching by H₃PO₄, with 1 further water molecule: Si(OSiH₃)–OSiH₃, with OH or F on the centre", "what_changes": "the number of F groups on the centre", "about": "These values are gathered from the members' own records, and the series may have further members that aren't given here. A pair of members is compared in the methods that have both. The methods disagree on it if two put it in opposite orders, each by more than any stated margin, and it's otherwise too close to tell if one is within that margin. Signs are counted likewise. A percentage is null where the mean size is within the margin. Agreement between methods doesn't show that they're right.", "quantities": [{"quantity": "the free-energy barrier at 25 °C, in kJ/mol, as the largest rise from the separate reactants, their complex or an intermediate", "methods_and_checks": ["Each cluster is a free molecule, whose name gives the bond that breaks after a dash, or as atoms 1 and 2 of its SMILES, and one step's rate isn't a film's etch rate. The functionals' values are def2-TZVPD single points by PySCF 2.15.1, in SMD water unless another continuum is named, on B3LYP-D4's structures, which a learned potential proposed, and with B3LYP-D4's vibrations. Any CCSD(T) is Psi4 1.11's DLPNO, with MP2's correction to the basis limit and ωB97M-V's solvation. The separate reactants are the cluster alone, and the etchant with its waters, each at 1 mol/L but for water, which is pure. Every method's barrier is along the path whose top is the lowest found by ωB97M-V, though it may start from a minimum beside that path, and every method's highest free energy is on that same path, which needn't be the lowest by the other methods. These calculations missed their check against measurements. ωB97M-V's barriers are 13 kJ/mol (17%) off on average for molecules in water, and order 49 of 53 clearly different pairs rightly, but its differences are about as far off as the measured ones are large. Against films' etch rates it's 27 kJ/mol (30%) off for Si, Ge and their compounds, and 44 (54%) too low for metals' oxides. It orders only 24 of 35 clear pairs of films rightly, and wrongly makes nitride faster than silica in dilute HF, and Ge slower than Si in H₂O₂."], "members": [{"member": "Si(OSiH₃)(OH)₂–OSiH₃", "note": "Associative. Its record lists a doubt.", "ωB97M-V": 82.0, "PBE0-D3(BJ)": 76.0, "r²SCAN-D4": 70.8, "LC-ωPBE-D3(BJ)": 77.1, "ωB97M-V in C-PCM": 82.6}, {"member": "Si(OSiH₃)F₂–OSiH₃", "note": "Associative.", "ωB97M-V": 55.6, "PBE0-D3(BJ)": 50.3, "r²SCAN-D4": 46.0, "LC-ωPBE-D3(BJ)": 49.1, "ωB97M-V in C-PCM": 57.0}], "agreement": {"margin": 4.0, "all methods": {"on_each_member's_sign": {"agree": 2, "disagree": 0}, "on_each_pair's_order": {"agree": 1, "disagree": 0}}, "PBE0-D3(BJ) against ωB97M-V": {"on_each_member's_sign": {"agree": 2, "disagree": 0}, "on_each_pair's_order": {"agree": 1, "disagree": 0}, "mean_difference": -5.65, "mean_absolute_difference_as_percent_of_the_mean_size": 8.2, "mean_absolute_difference_in_changes_between_members_as_percent_of_their_mean_size": 2.7}, "r²SCAN-D4 against ωB97M-V": {"on_each_member's_sign": {"agree": 2, "disagree": 0}, "on_each_pair's_order": {"agree": 1, "disagree": 0}, "mean_difference": -10.4, "mean_absolute_difference_as_percent_of_the_mean_size": 15.1, "mean_absolute_difference_in_changes_between_members_as_percent_of_their_mean_size": 6.1}, "LC-ωPBE-D3(BJ) against ωB97M-V": {"on_each_member's_sign": {"agree": 2, "disagree": 0}, "on_each_pair's_order": {"agree": 1, "disagree": 0}, "mean_difference": -5.7, "mean_absolute_difference_as_percent_of_the_mean_size": 8.3, "mean_absolute_difference_in_changes_between_members_as_percent_of_their_mean_size": 6.1}, "ωB97M-V in C-PCM against ωB97M-V": {"on_each_member's_sign": {"agree": 2, "disagree": 0}, "on_each_pair's_order": {"agree": 1, "disagree": 0}, "mean_difference": 1.0, "mean_absolute_difference_as_percent_of_the_mean_size": 1.5, "mean_absolute_difference_in_changes_between_members_as_percent_of_their_mean_size": 3.0}}}, {"quantity": "the path's highest free energy above the separate reactants at 25 °C, in kJ/mol", "methods_and_checks": ["Each cluster is a free molecule, whose name gives the bond that breaks after a dash, or as atoms 1 and 2 of its SMILES, and one step's rate isn't a film's etch rate. The functionals' values are def2-TZVPD single points by PySCF 2.15.1, in SMD water unless another continuum is named, on B3LYP-D4's structures, which a learned potential proposed, and with B3LYP-D4's vibrations. Any CCSD(T) is Psi4 1.11's DLPNO, with MP2's correction to the basis limit and ωB97M-V's solvation. The separate reactants are the cluster alone, and the etchant with its waters, each at 1 mol/L but for water, which is pure. Every method's barrier is along the path whose top is the lowest found by ωB97M-V, though it may start from a minimum beside that path, and every method's highest free energy is on that same path, which needn't be the lowest by the other methods. These calculations missed their check against measurements. ωB97M-V's barriers are 13 kJ/mol (17%) off on average for molecules in water, and order 49 of 53 clearly different pairs rightly, but its differences are about as far off as the measured ones are large. Against films' etch rates it's 27 kJ/mol (30%) off for Si, Ge and their compounds, and 44 (54%) too low for metals' oxides. It orders only 24 of 35 clear pairs of films rightly, and wrongly makes nitride faster than silica in dilute HF, and Ge slower than Si in H₂O₂."], "members": [{"member": "Si(OSiH₃)(OH)₂–OSiH₃", "ωB97M-V": 82.0, "PBE0-D3(BJ)": 76.0, "r²SCAN-D4": 70.8, "LC-ωPBE-D3(BJ)": 77.1, "ωB97M-V in C-PCM": 82.6}, {"member": "Si(OSiH₃)F₂–OSiH₃", "ωB97M-V": 55.6, "PBE0-D3(BJ)": 50.3, "r²SCAN-D4": 46.0, "LC-ωPBE-D3(BJ)": 49.1, "ωB97M-V in C-PCM": 57.0}], "agreement": {"margin": 4.0, "all methods": {"on_each_member's_sign": {"agree": 2, "disagree": 0}, "on_each_pair's_order": {"agree": 1, "disagree": 0}}, "PBE0-D3(BJ) against ωB97M-V": {"on_each_member's_sign": {"agree": 2, "disagree": 0}, "on_each_pair's_order": {"agree": 1, "disagree": 0}, "mean_difference": -5.65, "mean_absolute_difference_as_percent_of_the_mean_size": 8.2, "mean_absolute_difference_in_changes_between_members_as_percent_of_their_mean_size": 2.7}, "r²SCAN-D4 against ωB97M-V": {"on_each_member's_sign": {"agree": 2, "disagree": 0}, "on_each_pair's_order": {"agree": 1, "disagree": 0}, "mean_difference": -10.4, "mean_absolute_difference_as_percent_of_the_mean_size": 15.1, "mean_absolute_difference_in_changes_between_members_as_percent_of_their_mean_size": 6.1}, "LC-ωPBE-D3(BJ) against ωB97M-V": {"on_each_member's_sign": {"agree": 2, "disagree": 0}, "on_each_pair's_order": {"agree": 1, "disagree": 0}, "mean_difference": -5.7, "mean_absolute_difference_as_percent_of_the_mean_size": 8.3, "mean_absolute_difference_in_changes_between_members_as_percent_of_their_mean_size": 6.1}, "ωB97M-V in C-PCM against ωB97M-V": {"on_each_member's_sign": {"agree": 2, "disagree": 0}, "on_each_pair's_order": {"agree": 1, "disagree": 0}, "mean_difference": 1.0, "mean_absolute_difference_as_percent_of_the_mean_size": 1.5, "mean_absolute_difference_in_changes_between_members_as_percent_of_their_mean_size": 3.0}}}, {"quantity": "the free energy of the whole reaction with the neutral reagent, between separate molecules with no explicit water at 25 °C, in kJ/mol", "methods_and_checks": ["Each cluster is a free molecule, whose name gives the bond that breaks after a dash, or as atoms 1 and 2 of its SMILES, and one step's rate isn't a film's etch rate. The functionals' values are def2-TZVPD single points by PySCF 2.15.1, in SMD water unless another continuum is named, on B3LYP-D4's structures, which a learned potential proposed, and with B3LYP-D4's vibrations. Any CCSD(T) is Psi4 1.11's DLPNO, with MP2's correction to the basis limit and ωB97M-V's solvation. The separate reactants are the cluster alone, and the etchant with its waters, each at 1 mol/L but for water, which is pure.", "Against eight measured equilibria, ωB97M-V's net reactions are 28 kJ/mol (109%) too favourable for the four in which HF replaces a borate's OH, and 6 (47%) off on average for the rest."], "members": [{"member": "Si(OSiH₃)(OH)₂–OSiH₃", "ωB97M-V": 14.0, "PBE0-D3(BJ)": 14.1, "r²SCAN-D4": 15.2, "LC-ωPBE-D3(BJ)": 12.8, "CCSD(T)": 15.6, "ωB97M-V in C-PCM": 17.2}, {"member": "Si(OSiH₃)F₂–OSiH₃", "ωB97M-V": 22.4, "PBE0-D3(BJ)": 22.9, "r²SCAN-D4": 22.5, "LC-ωPBE-D3(BJ)": 22.6, "CCSD(T)": 23.3, "ωB97M-V in C-PCM": 24.5}], "agreement": {"margin": 4.0, "all methods": {"on_each_member's_sign": {"agree": 2, "disagree": 0}, "on_each_pair's_order": {"agree": 1, "disagree": 0}}, "PBE0-D3(BJ) against ωB97M-V": {"on_each_member's_sign": {"agree": 2, "disagree": 0}, "on_each_pair's_order": {"agree": 1, "disagree": 0}, "mean_difference": 0.3, "mean_absolute_difference_as_percent_of_the_mean_size": 1.6, "mean_absolute_difference_in_changes_between_members_as_percent_of_their_mean_size": 4.8}, "r²SCAN-D4 against ωB97M-V": {"on_each_member's_sign": {"agree": 2, "disagree": 0}, "on_each_pair's_order": {"agree": 1, "disagree": 0}, "mean_difference": 0.65, "mean_absolute_difference_as_percent_of_the_mean_size": 3.6, "mean_absolute_difference_in_changes_between_members_as_percent_of_their_mean_size": 13.1}, "LC-ωPBE-D3(BJ) against ωB97M-V": {"on_each_member's_sign": {"agree": 2, "disagree": 0}, "on_each_pair's_order": {"agree": 1, "disagree": 0}, "mean_difference": -0.5, "mean_absolute_difference_as_percent_of_the_mean_size": 3.8, "mean_absolute_difference_in_changes_between_members_as_percent_of_their_mean_size": 16.7}, "CCSD(T) against ωB97M-V": {"on_each_member's_sign": {"agree": 2, "disagree": 0}, "on_each_pair's_order": {"agree": 1, "disagree": 0}, "mean_difference": 1.25, "mean_absolute_difference_as_percent_of_the_mean_size": 6.9, "mean_absolute_difference_in_changes_between_members_as_percent_of_their_mean_size": 8.3}, "ωB97M-V in C-PCM against ωB97M-V": {"on_each_member's_sign": {"agree": 2, "disagree": 0}, "on_each_pair's_order": {"agree": 1, "disagree": 0}, "mean_difference": 2.65, "mean_absolute_difference_as_percent_of_the_mean_size": 14.6, "mean_absolute_difference_in_changes_between_members_as_percent_of_their_mean_size": 13.1}}}]}